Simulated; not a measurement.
{"fragment": "Al(CH3CH(CH2)CH3)3", "formula": "AlC12H27", "covered_by": "Cl*, 13 in the cell, or 7.1 a nm²", "abbreviations": {"CH3CH(CH2)CH3": "isobutyl, C4H9"}, "face": "θ-CuAl₂(001)", "about": "Part of a network of reactions for the thermal atomic layer deposition of CuAl2 on itself. The slab was cut from the crystal at rev-vdW-DF2's lattice (a = 6.044, c = 4.870 Å), and is 7.1 Å thick, with its lowest 55% of atoms held and Al outermost. In rev-vdW-DF2 it had the lowest surface energy of 29 endings of 9 low-index faces that aren't polar, each in its smallest cell, at chemical potentials midway between those of the film's equilibria with its two neighbouring solids. In rev-vdW-DF2's tests of this slab with Cl, CO and an adatom, a finer k-mesh than the energies' moved an energy of adsorption by up to 0.07 eV (5.8%), a wider cell (where the site was the same) by 0.02 eV (1.8%), and more held layers by 0.10 eV (8.0%), where the percentages are of those energies' mean size. The film is taken to be this form of the crystal, though it may grow in another, or be amorphous.", "method": "Plane-wave PAW DFT in our DFT code. rev-vdW-DF2 made the structures and vibrations, from starts that learned potentials proposed, and r²SCAN+rVV10, optB88-vdW and RPBE are single points on those structures. optB88-vdW is close kin to rev-vdW-DF2, so their agreement shows little. RPBE has no dispersion, so it binds large fragments too weakly, to the slab and to each other. A star marks what is adsorbed. Energies are electronic, with no zero-point energy unless they say so. PET-MAD ran with D3 dispersion. The slab is Al80Cu30, with its lowest 60 atoms held, in a cell of 1.83 nm² by 27.5 Å, with a dipole correction. Its k-mesh is 2×2 shifted for structures and 3×3 for energies, which are extrapolated from a Gaussian smearing of 0.2 eV. Each energy had a search for lower electronic states. rev-vdW-DF2's also tested for a magnet, and the other methods have spin only where it found one. In a bond or a structure the slab's atoms are marked (s) and the layer's (l), and z is from the slab's highest atom under the layer alone. Atoms count as bonded within 1.22 times the sum of their covalent radii plus 0.1 Å, and hollows of different stacking aren't told apart. Wavenumbers are with the slab held still, so by the reduced mass the stretch of a bond to one of its atoms is too low, by up to about half where that atom is much the lighter. The layer is held still too, so the stretch of a heavy atom's bond to one of its light atoms can be several times too low. The layer's copies are spectators, and whatever the equation names is added to them. Every structure has that same count, which stay whole on the slab but are arranged anew, and its energy is taken against the layer alone, as its own search arranged it, which needn't be the lowest way. What is added can squeeze the spectators into the rest of a small cell, which can cost more than on a wide face at this coverage. Only a metal atom that is added, bare or in a complex, may bond to spectators, and not if one of its ligands is their like. Any other bond to one counts as another species, and so as another step. Whether such a layer would form, or last at a process's temperature, isn't tested here.", "the_layer_alone_in_rev-vdW-DF2": {"copies_by_their_bonds": {"Cl to 2 Al": 8, "Cl to 1 Al": 5}}, "known_errors": ["Against 9 binding energies of H, O and small molecules on Ru, Rh and Ir, derived from measurements, the mean absolute error was 0.33 eV (29% of the mean size) in rev-vdW-DF2, 0.49 (43%) in r²SCAN+rVV10, 0.33 (29%) in optB88-vdW and 0.29 (25%) in RPBE. In rev-vdW-DF2, all of them were too strong. RPBE's error is mostly that of NH₃ and two alkanes, which it binds too weakly or not at all. In rev-vdW-DF2, 7 differences between them of over 0.2 eV (0.61 on average) were 25% off, and 100% had the right sign. So rev-vdW-DF2 missed our pass mark (0.2 eV and 25%, with differences under 50% off and 85% right in sign). Trends between faces are barely tested. No measured case had a halogen, a precursor or a large ligand, or was on Mo or a compound.", "In all 26 whole reactions that were checked against tabulated enthalpies (of metal halides, carbonyls and RuO₄), all four methods put the way from the gaseous precursor to the film too far uphill, by a mean 1.6 to 1.9 eV a molecule (47% to 57% of the mean size). Their spread doesn't show this error, and how it's shared among the steps is unknown.", "That check is of clean faces. Among spectators only two values were checked, water's binding among O on Ru and CO's barrier to burning among O on Rh (with 0.44 of a layer, against the measured 0.5), and the mean absolute error was 0.18 eV (20% of the mean size) in rev-vdW-DF2, 0.33 (37%) in r²SCAN+rVV10, 0.18 (21%) in optB88-vdW and 0.27 (30%) in RPBE. These are too few for a pass.", "A lower arrangement may exist. A fragment that is no step's reactant has seldom had such a start.", "Of 161 random states and tops on covered faces, a search twice as long from another seed found one lower by over 0.1 eV for 29 (18%), by 1.12 eV at most, and only a higher one for 25. It found one for 1 of the 2 that had none.", "In 14 random cases with no spin in the narrower cells, VASP's r²SCAN+rVV10 gave the saddles' heights over their two ends within 0.008 eV of this program's on average (1.0% of their mean size), and 0.04 eV at worst."], "search": "The learned potential PET-MAD relaxed 112 starts, and then 96 changes to the lowest. The starts brought the free molecule down onto the layer or into a hole in it, or took its poses from the clean face, so a lower form may lie behind a barrier. Some were set aside, as it broke up (14 starts); one of the slab's atoms left its site (1 start). Another learned potential relaxed the lowest again. DFT relaxed 4 of the proposed structures.", "reaction": "Al(CH3CH(CH2)CH3)3(g) → Al(CH3CH(CH2)CH3)3*", "its_energy_eV": {"covered": {"rev-vdW-DF2": -1.11, "r²SCAN+rVV10": -0.98, "optB88-vdW": -1.51, "RPBE": 0.58, "range": "2.09 eV, 200% of their mean size (0.53 eV without RPBE)", "signs": "differ, but only by RPBE's"}, "clean": {"rev-vdW-DF2": -1.32, "r²SCAN+rVV10": -1.38, "optB88-vdW": -1.46, "RPBE": 0.31}}, "rise_from_the_clean_face_eV": {"rev-vdW-DF2": 0.21, "r²SCAN+rVV10": 0.41, "optB88-vdW": -0.06, "RPBE": 0.27, "range": "0.47 eV, 198% of their mean size (0.47 eV without RPBE)", "signs": "differ"}, "entrance": {"about": "A rough estimate of what it costs to get through the layer. PET-MAD pressed the molecule through the layer onto the slab and lifted it off in several ways, and DFT relaxed only the highest point of the lowest one or two, with the height of its centre held and springs that keep its bonds from stretching far, which can raise it. A point whose layer then moved by over 0.8 Å is passed over, so the easiest way in may be lower. It lay 2.0 Å from the slab. That is no saddle, it includes any rearranging of the layer, and the factor has no entropy. In rev-vdW-DF2 it takes 1.3 eV/Å to hold it there, so it's on a steep slope, and the top lies elsewhere. The layer moved by up to 0.6 Å in that relaxation, so a point further in may lie higher.", "above_the_free_molecule_eV": {"r²SCAN+rVV10": 0.54, "optB88-vdW": 0.4, "RPBE": 3.55, "signs": "agree"}, "°C": [200, 300, 400], "log10_Boltzmann_factor": {"rev-vdW-DF2": [-6.6, -5.5, -4.6], "r²SCAN+rVV10": [-5.8, -4.8, -4.0], "optB88-vdW": [-4.2, -3.5, -3.0], "RPBE": [-37.9, -31.3, -26.6], "range": [33.7, 27.8, 23.6], "range_without_RPBE": [2.4, 2.0, 1.6]}}, "in_rev-vdW-DF2": {"bonded": "it lies clear of the slab; Al to a spectator's Cl", "bonded_on_the_clean_face": "Al to 2 Al; C to 1 Al", "bonds_to_the_slab_Å": "none, and the nearest contact is 2.88 Å", "own_bonds_Å": {"Al1–C2": 1.99, "C2–C5": 1.54, "C5–C7": 1.53, "C5–C11": 1.53, "Al1–C15": 2.02, "C15–C18": 1.54, "C18–C20": 1.53, "C18–C24": 1.53, "Al1–C28": 2.0, "C28–C31": 1.54, "C31–C33": 1.53, "C31–C37": 1.53}, "bader_charge_e": "not given, as its basins were doubtful", "work_function_eV": {"the_layer_alone": 5.29, "with_it": 5.46}, "wavenumbers_cm-1": "41 42 43 52 58 69 75 76 88 91 95 103 118 121 154 158 198 236 242 249 257 260 271 292 307 344 352 372 378 381 407 421 462 537 588 601 622 648 688 787 804 812 896 897 898 926 930 935 939 940 943 961 982 993 1003 1046 1051 1121 1132 1143 1151 1154 1158 1177 1187 1195 1282 1293 1298 1306 1308 1311 1343 1346 1352 1356 1363 1365 1377 1386 1390 1425 1431 1434 1437 1438 1439 1447 1448 1450 1451 1453 1460 2797 2853 2864 2877 2878 2886 2887 2915 2916 2921 2922 2923 2926 2927 2927 2977 2982 2983 2986 2989 2990 2990 2994 3002 3002 3003 3010", "to_the_nearest_spectators_Å": ["Al1–Cl(l) 2.55", "H19–Cl(l) 2.68", "H32–Cl(l) 2.80"], "structure_Å": "Al1 0.00 0.00 4.12; C2 -1.70 -0.51 5.02; H3 -1.63 -1.61 5.14; H4 -1.67 -0.12 6.06; C5 -3.08 -0.17 4.41; H6 -3.05 -0.37 3.32; C7 -3.43 1.31 4.61; H8 -4.43 1.54 4.20; H9 -3.44 1.56 5.68; H10 -2.71 1.97 4.12; C11 -4.18 -1.05 5.00; H12 -5.17 -0.82 4.56; H13 -3.98 -2.12 4.83; H14 -4.25 -0.90 6.09; C15 0.24 1.78 3.21; H16 0.98 1.61 2.40; H17 -0.72 2.04 2.71; C18 0.71 2.96 4.09; H19 0.74 3.88 3.47; C20 2.13 2.74 4.62; H21 2.49 3.62 5.16; H22 2.16 1.88 5.31; H23 2.83 2.53 3.80; C24 -0.26 3.25 5.23; H25 -1.27 3.50 4.87; H26 -0.36 2.38 5.91; H27 0.09 4.10 5.84; C28 1.67 -0.96 4.66; H29 1.76 -0.84 5.76; H30 2.52 -0.38 4.25; C31 1.88 -2.45 4.32; H32 1.78 -2.57 3.23; C33 0.84 -3.36 4.97; H34 -0.18 -3.14 4.61; H35 1.05 -4.42 4.76; H36 0.83 -3.23 6.07; C37 3.29 -2.91 4.71; H38 3.47 -3.96 4.42; H39 4.07 -2.29 4.22; H40 3.44 -2.83 5.79; Cl(l) -0.52 -1.33 2.01; Cl(l) 2.01 4.82 1.30; Cl(l) 3.43 -1.15 1.47"}, "notes": ["Al(CH3CH(CH2)CH3)3* is bound differently on the clean face (Al to 2 Al; C to 1 Al), so the two faces' values are of unlike states."], "doubts": ["Some of these results are doubtful; see the notes after them."], "notes_on_the_results": {"doubts": ["Al(CH3CH(CH2)CH3)3*, with the layer, moves an atom of the slab by about 0.79 Å, so it doesn't simply lie on the face as that was cut.", "On PET-MAD 14 of 112 starts of Al(CH3CH(CH2)CH3)3* broke up, so it may split where it reaches the slab, as most of those starts put it in a ready hole in the layer. Its state is only the lowest that stayed whole.", "In rev-vdW-DF2 1 of 4 starts of Al(CH3CH(CH2)CH3)3* on the clean face didn't stay as they were. The lowest of those became Al(CH3CH(CH2)CH3)2* + CH3CH(CH2)CH3*, 0.08 eV above the given state, which may be short-lived."]}, "run_times": ["a search for a fragment's layers with the learned potential PET-MAD (135 atoms): 3,473 s on 16 vCPUs (AMD EPYC).", "anneals by molecular dynamics, and relaxations with a learned potential, and not DFT (123 atoms): 56 s on one shared H100.", "relaxations with a learned potential, and not DFT, 2 runs (123 to 163 atoms): 2 s each on one shared H100.", "rev-vdW-DF2 relaxation of a slab in our DFT code, 9 runs (123 to 163 atoms): 91 to 611 s each on 16 vCPUs (AMD EPYC, Intel Xeon).", "rev-vdW-DF2 single point on a slab in our DFT code, with a search for lower electronic states, 5 runs (123 to 163 atoms): 139 to 574 s each on 16 vCPUs (AMD EPYC, Intel Xeon).", "a search for a fragment's poses with the learned potential PET-MAD (150 atoms): 2,524 s on 16 vCPUs (AMD EPYC).", "a search for a fragment's poses among spectators with the learned potential PET-MAD (163 atoms): 5,145 s on 16 vCPUs (Intel Xeon).", "r²SCAN+rVV10 single point on a slab in our DFT code, with a search for lower electronic states, 3 runs (123 to 163 atoms): 239 to 567 s each on 16 vCPUs (AMD EPYC, Intel Xeon).", "optB88-vdW single point on a slab in our DFT code, with a search for lower electronic states, 3 runs (123 to 163 atoms): 145 to 169 s each on 16 vCPUs (AMD EPYC, Intel Xeon).", "RPBE single point on a slab in our DFT code, with a search for lower electronic states, 3 runs (123 to 163 atoms): 87 to 129 s each on 16 vCPUs (AMD EPYC, Intel Xeon).", "rev-vdW-DF2 force constants of an adsorbate by finite differences in our DFT code, 7 runs (163 atoms): 847 to 1,886 s each on 16 vCPUs (AMD EPYC, Intel Xeon).", "rev-vdW-DF2 relaxation with a molecule's height held in our DFT code, with the learned potential PET-MAD choosing the steps, 2 runs (163 atoms): 600 to 806 s each on 16 vCPUs (Intel Xeon)."]}